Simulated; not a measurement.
{"formula": "Co8Pd", "space_group": "I4/mmm", "property": "plasma frequency and Fermi velocity", "method": {"name": "r²SCAN", "program": "The DFT code and BoltzTraP2 26.3.1", "known_error": "In our tests on 28 metals, its plasma frequencies missed the measured ones by 13% in the median and were mostly too high, most of all in the magnets Fe and FeSn, at 1.7 and 2.6 times the measured."}, "notes": ["BoltzTraP2 interpolated the bands from 1170 irreducible k-points. The sums over the Fermi surface are at 300 K, without spin–orbit coupling. The plasma frequency is Drude's, unscreened. All electrons are taken to have one mean free path λ, which isn't calculated. Correlations that make electrons heavier are left out.", "These are the figures of the magnetic order that is given, and can change much with that order.", "The remaining notes are on the crystal's structure and ground state.", "r²SCAN puts the magnetic metals Cr, Fe and Co too low in energy beside many of their compounds, so one that has been made can seem unstable, most of all where that element is among its competing phases.", "r²SCAN can give a metal moments that are too large, or that the real one lacks, and can choose the wrong order."], "structure": {"cell": {"a": 7.598, "c": 3.545}, "sites": [["Co", "8h", 0.3275, 0.3275, 0], ["Co", "8i", 0.3382, 0, 0], ["Pd", "2a", 0, 0, 0]], "relaxed_in": "r²SCAN", "starting_structure": "a calculated one from the Alexandria database"}, "values": {"plasma_frequency_eV": 6.7, "rms_fermi_velocity_1e5_m_per_s": 5.4, "resistivity_times_mean_free_path_1e-16_ohm_m2": 7.72, "lowest_plasma_frequency_eV": 6.66, "highest_plasma_frequency_eV": 6.72, "resistivity_times_mean_free_path_along_best_axis_1e-16_ohm_m2": 6.77, "resistivity_times_mean_free_path_along_worst_axis_1e-16_ohm_m2": 8.31, "spin_polarisation_of_current_percent": 55}, "ground_state": {"method": "r²SCAN", "program": "dft", "energy_above_hull_meV_per_atom": 42, "magnetic_order": "ferromagnetic"}, "notes_on_the_results": {"notes": ["The plasma frequency is 6.72 eV in the ab plane and 6.66 along c, with a root mean square of 6.70.", "The resistivity times λ is 8.31 × 10⁻¹⁶ Ω m² in the ab plane and 6.77 along c, with a harmonic mean of 7.72.", "The mean plasma frequency is 5.91 eV for the majority spin and 3.17 eV for the minority spin, which add in squares. In these sums the two spins have 0.13 and 0.54 states per eV and atom, with root-mean-square velocities of 10.9 and 2.84 × 10⁵ m/s. With one relaxation time, the current's spin polarisation is 55%, in favour of the majority spin."]}, "run_times": {"this_property": ["r²SCAN single point with band energies, 10 runs (9 atoms, 1,029 k-points, spin-polarised): from 19 s (bands at 78 k-points) to 33 s (bands at 320 k-points) on 16 vCPUs (AMD EPYC), summing to 4.1 min.", "BoltzTraP2, band interpolation and Boltzmann transport, 4 runs (9 atoms): from 48 s (19 bands, 210 irreducible k-points) to 57 s (20 bands, 1,170 irreducible k-points) on 4 vCPUs (Intel Xeon), summing to 3.5 min.", "Together these used 80 vCPU-minutes."]}}